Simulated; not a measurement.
{"formula": "Na2InVBr6", "space_group": "P1", "property": "magnetic ground state among collinear orders", "method": {"name": "r²SCAN+U+rVV10 (U = 1 eV on V)", "program": "dft", "known_error": "On oxides and halides with a U in our tests, it told rightly whether a magnet has a net moment or is an antiferromagnet in 158 of 184, missed measured ordered moments by 0.3 μB on average, and gave an order to 10 of 11 that really have none. Its competing phases and elements may have used any of our builds. Put on one zero, their energies agreed within 0.13 meV per atom in nine of ten, but about one magnetic run in fifty ended in another state."}, "notes": ["The moments are spins alone, and a site's is that within a sphere whose radius is about 0.4 of its atom's shortest bond.", "In our tests on five chlorides and bromides, the gap in r²SCAN with a U was up to 1.5 eV too narrow.", "With a U, an order of the d orbitals can distort a crystal far more than it really does."], "caution": "Some of these results are doubtful; see the notes after them.", "values": {"magnetic_order": "antiferromagnetic", "kind_of_order_is_decided_in_this_method": false, "net_moment_μB_per_formula_unit": 0.0, "site_moments_μB": {"V": [1.92, -1.92]}, "list_of_orders": [{"order": "the ground state's order (spins opposed in none of the V–V pairs at 7.17 Å, all at 7.20 Å and all at 7.75 Å)", "energy_meV_per_magnetic_atom": -0.7}, {"order": "spins opposed in none of the V–V pairs at 7.17 Å, all at 7.20 Å and none at 7.75 Å", "energy_meV_per_magnetic_atom": -0.1}, {"order": "parallel spins", "energy_meV_per_magnetic_atom": 0}, {"order": "spins opposed in all of the V–V pairs at 7.17 Å, half at 7.20 Å and none at 7.75 Å", "energy_meV_per_magnetic_atom": 0.1}]}, "structure": {"cell": {"a": 7.168, "b": 7.198, "c": 7.751, "alpha": 62.6, "beta": 62.89, "gamma": 60.27}, "sites": [["Na", "1a", 0, 0, 0], ["Na", "1a", 0.4771, 0.4787, 0.5643], ["In", "1a", 0.1874, 0.1848, 0.4372], ["V", "1a", 0.6706, 0.6695, 0.9901], ["Br", "1a", 0.0389, 0.7427, 0.773], ["Br", "1a", 0.2928, 0.6145, 0.2271], ["Br", "1a", 0.4492, 0.0335, 0.7699], ["Br", "1a", 0.6176, 0.8604, 0.2278], ["Br", "1a", 0.7513, 0.4462, 0.7672], ["Br", "1a", 0.858, 0.2925, 0.229]], "relaxed_in": "r²SCAN+U+rVV10 (U = 1 eV on V)", "starting_structure": "a calculated one from the Alexandria database"}, "ground_state": {"method": "r²SCAN+U+rVV10", "program": "dft", "energy_above_hull_meV_per_atom": 125}, "notes_on_the_results": {"notes": ["By their coarse meshes of k-points, the list's energies can be several meV off.", "The crystal's structure is within 0.1 Å of space group R3.", "The crystal's relaxation began in space group R3 with 10 atoms in the primitive cell, and didn't keep that symmetry.", "The magnetic order is undecided, since the lowest states are too close to rank with confidence. One of them has a net moment of 2.0 μB per formula unit, and the values are for another. Spins are parallel out to 7.17 Å, and opposed in all of the V–V pairs at 7.20 Å and in all at 7.75 Å. The spins form alternating (011) layers, 5.3 Å apart. With its spins parallel, the net moment is 2.00 μB per formula unit, which counts the spin outside the spheres too. The spins lie 7.2 Å or more apart and hardly couple, so they would be paramagnetic at all but the lowest temperatures.", "This is the lowest state found from nine collinear starts. The list's distances and energies, per V, are from rougher runs with fewer k-points, on the structure relaxed from parallel spins. With the full k-points, and relaxed only where that promised a gain, this state lies 0.7 meV per V below parallel spins. Relaxing this order promised next to no gain, so its structure is the one to which the parallel start relaxed. The gap depends on the order: in r²SCAN+U+rVV10 and on the same k-points, another state, with a net moment of 2.0 μB per formula unit, has a gap that is 0.06 eV narrower. In the rougher runs, an opposed order at +0.1 meV per V has a gap in r²SCAN+U+rVV10 that is 0.13 eV wider than parallel spins'. The list leaves out further states, from +0.1 up.", "The electrons with a U may settle in several states, and this is the lowest that a search found in this cell. The orbitals with a U have less symmetry than the starting structure, and the atoms were free to follow. A run that starts from free atoms' orbitals, with high parallel spins, ends instead in a metal. That lies 16 meV per atom above the lowest state that a search of the orbitals finds, with both on a starting guess that a learned potential had relaxed and DFT hadn't."]}}